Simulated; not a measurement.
{"formula": "CaSnO3", "space_group": "Pnma", "property": "relaxed structure and ground state", "method": {"name": "vdW-DF2", "program": "VASP 6.6.1", "in_general": "The crystal is relaxed with density functional theory in VASP, a plane-wave PAW code, using vdW-DF2, a nonlocal van der Waals functional, with spin. DFT starts from a learned potential's guess (PET-MAD or PET-OMat) where that lies near the starting structure, and from the starting structure too where the guess goes far. A few collinear magnetic orders are tried wherever a moment survives, and the relaxation keeps the starting symmetry unless such an order lowers it. All this is at 0 K, for perfectly ordered crystals, without zero-point energy, spin–orbit coupling or a Hubbard U. VASP gives the energies, forces and stresses, and our own optimiser moves the atoms and the cell, with the stress corrected for the finite cutoff."}, "values": {"volume_Å3_per_atom": 13.36, "density_g_per_cm3": 5.14, "formation_energy_eV_per_atom": -2.458, "band_gap_eV": 2.01, "least_direct_gap_eV": 2.04, "magnetic_order": "none"}, "structure": {"cell": {"a": 5.834, "b": 8.112, "c": 5.648}, "sites": [["Ca", "4c", 0.0542, 0.25, 0.4864], ["Sn", "4a", 0, 0, 0], ["O", "4c", 0.4538, 0.25, 0.6112], ["O", "8d", 0.1987, 0.558, 0.6942]], "relaxed_in": "vdW-DF2", "starting_structure": "a measured one from the Crystallography Open Database", "before_relaxation": {"space_group": "Pnma", "cell": {"a": 5.681, "b": 7.906, "c": 5.532}, "sites": [["Ca", "4c", 0.0509, 0.25, 0.4869], ["Sn", "4a", 0, 0, 0], ["O", "4c", 0.4615, 0.25, 0.5994], ["O", "8d", 0.2019, 0.5514, 0.6992]]}}, "measured": ["Measured at an unlisted temperature: a = 5.681 Å, b = 7.906 Å and c = 5.532 Å (Vegas et al., Acta Crystallographica B, 1986; COD 9015404). The relaxed volume is 7.6% larger. In the measured cell, the relaxed fractional coordinates put every atom within 0.08 Å of its measured place."], "notes_on_the_results": {"notes": ["Relaxed CaSnO₃: space group Pnma, 20 atoms in the primitive cell, 13.36 Å³ per atom, 5.14 g/cm³", "Neighbours: Ca has 8 O at 2.35 to 2.89 Å [1 more O at 3.43 Å]. Sn has 6 O (2 at 2.12, 2 at 2.13 and 2 at 2.14 Å) [SnO₆ octahedron]. O1 has 2 Sn at 2.14 Å and 2 Ca at 2.35 and 2.44 Å. O2 has 2 Sn at 2.12 and 2.13 Å (145° apart) and 3 Ca (1 at 2.38, 1 at 2.69 and 1 at 2.89 Å). The shortest Ca–Sn distance is 3.30 Å and Ca–Ca 3.95 Å.", "Formation energy: −2.458 eV per atom, from fcc Ca (space group Fm-3m), grey Sn (space group Fd-3m) and O₂ molecules.", "Magnetism: no moments survive from a start with parallel spins.", "Band gap (vdW-DF2): 2.01 eV, indirect, from the zone-boundary point k = (0.5, 0, 0.5) to Γ. The least direct gap is 2.04 eV, at Γ. Here k is in the reciprocal axes of the conventional cell."]}, "run_times": {"this_calculation": ["VASP, vdW-DF2 single point, 2 runs (20 atoms): 1.8 min (24 k-points, spin-polarised, light settings) and 1.8 min (72 k-points) on 32 vCPUs.", "The learned potential PET-OMat, finite-difference Hessian to precondition DFT's relaxation (20 atoms): 9 s on 4 vCPUs (Intel Xeon).", "VASP, vdW-DF2 relaxation (20 atoms, 24 k-points, 4 steps): 3.6 min on 32 vCPUs (Intel Xeon).", "VASP, vdW-DF2 single point with band energies (20 atoms, 36 k-points, bands at 111 k-points): 5.5 min on 32 vCPUs (Intel Xeon).", "Together these used 6.8 vCPU-hours."]}}